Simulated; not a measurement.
{"formula": "Zr2ZnAl", "space_group": "Cmmm", "property": "relaxed structure and formation energy", "method": {"name": "r²SCAN", "program": "dft", "known_error": "On alloys and other crystals with few anions or none in our tests, it missed measured formation enthalpies by 0.05 eV per atom and volumes by 1.5% on average. Its competing phases and elements may have used any of our builds. Put on one zero, their energies agreed within 0.13 meV per atom in nine of ten, but about one magnetic run in fifty ended in another state."}, "notes": ["A learned potential took the relaxation's first steps, and DFT finished it. No distortion of lower symmetry was looked for, except any that an order of spins or orbitals brings, so the crystal may be unstable against one.", "The hull is built from a list of measured and predicted phases of these elements, in the same method. Most of those were relaxed by a learned potential and then loosely by DFT, which in a few left the potential's cell as it was.", "In our tests the cohesive energies of 22 transition metals missed by 0.4 eV per atom on average, and a compound carries its elements' errors in proportion.", "The states at the Fermi level are averaged over about 0.1 eV.", "The formation energy is relative to ω-Zr (lower in r²SCAN than its usual form), hcp Zn and fcc Al.", "Our list of phases has no other structure of this formula, so none was compared."], "caution": "Some of these results are doubtful; see the notes after them.", "structure": {"cell": {"a": 6.117, "b": 8.056, "c": 3.051}, "sites": [["Zr", "4e", 0.25, 0.25, 0], ["Zn", "2c", 0.5, 0, 0.5], ["Al", "2d", 0, 0, 0.5]], "relaxed_in": "r²SCAN", "before_relaxation": {"source": "a calculated one from the Alexandria database", "space_group": "Cmmm", "cell": {"a": 5.994, "b": 8.108, "c": 3.131}, "sites": [["Zr", "4e", 0.25, 0.25, 0], ["Zn", "2c", 0.5, 0, 0.5], ["Al", "2d", 0, 0, 0.5]]}}, "values": {"formation_energy_eV_per_atom": -0.383, "energy_above_hull_meV_per_atom": 63, "cohesive_energy_eV_per_atom": 4.49, "band_gap_eV": 0.0, "states_at_fermi_level_per_eV_per_atom": 0.69, "unenhanced_sommerfeld_coefficient_mJ_per_K2_per_mol_of_atoms": 1.63, "density_g_per_cm3": 6.07, "volume_Å3_per_atom": 18.8, "magnetic_order": "none", "list_of_orders": [{"order": "parallel spins", "energy_meV_per_magnetic_atom": -1.0}, {"order": "no moments", "energy_meV_per_magnetic_atom": 0}], "dimensions_of_bonding": 3, "is_polar": false, "nearest_neighbours_Å": {"Zr–Al": 2.95, "Zr–Zn": 2.95}, "neighbours": {"Zr": "4 Al at 2.95 Å, 4 Zn at 2.95 Å and 4 Zr (2 at 3.05 and 2 at 3.06 Å) [cuboctahedron]", "Zn": "8 Zr at 2.95 Å, 2 Zn at 3.05 Å and 2 Al at 3.06 Å [cuboctahedron]", "Al": "8 Zr at 2.95 Å, 2 Al at 3.05 Å and 2 Zn at 3.06 Å [cuboctahedron]"}, "lowest_mixture_of_other_formulas": [{"formula": "Zr4Al3", "space_group": "P6/mmm", "share_of_atoms": 0.583, "formation_energy_eV_per_atom": -0.512, "structure_is_from": "the Materials Project"}, {"formula": "ZrZn2", "space_group": "Fd-3m", "share_of_atoms": 0.25, "formation_energy_eV_per_atom": -0.374, "structure_is_from": "the Materials Project"}, {"formula": "ZrZn", "space_group": "Pm-3m", "share_of_atoms": 0.167, "formation_energy_eV_per_atom": -0.322, "structure_is_from": "the Materials Project"}], "energy_above_that_mixture_meV_per_atom": 63}, "notes_on_the_results": {"notes": ["This is the lowest state found from eight collinear starts. The list's distances and energies, per Zr, are from rougher runs with fewer k-points, on the structure relaxed from parallel spins. With the two compared states relaxed and with the full k-points, the lowest of them loses its moments."]}, "run_times": {"relaxation_and_ground_state": ["The learned potential PET-MAD, first guess at the structure, which DFT may not use (4 atoms): 11 s on 4 vCPUs (Intel Xeon).", "r²SCAN single point, 10 runs: from 5 s (4 atoms, 384 k-points, light settings) to 19 s (8 atoms, 192 k-points, spin-polarised, light settings) on 4 vCPUs (Intel Xeon), summing to 2.0 min.", "r²SCAN relaxation, 5 runs (4 atoms): from 9 s (480 k-points, spin-polarised, 8 steps) to 19 s (2,662 k-points, spin-polarised, 5 steps) on 16 vCPUs (AMD EPYC), summing to 68 s.", "r²SCAN single point with band energies (4 atoms, 600 k-points, bands at 454 k-points): 22 s on 4 vCPUs (Intel Xeon).", "Together these used 29 vCPU-minutes."]}}